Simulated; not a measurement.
{"formula": "Ca4GaSi3", "space_group": "Pmm2", "property": "Bader charges", "method": {"name": "r²SCAN, with Bader's analysis of the density", "program": "our DFT code", "known_error": "In our tests on over 100 crystals, our DFT code's and VASP's mean charges of an element differed by 0.01 e in the median, and by about 0.3 e at most, in perchlorates, where our DFT code's match a calculation with all the electrons."}, "notes": ["Sites are numbered by element in the order of the structure's list, and are given only where an element's atoms differ by 0.05 e or more.", "A Bader charge is not an oxidation state: in a salt it's usually smaller, and in an alloy it also counts how the atoms share the space.", "Our own script averages the atoms' charges, and gives any maximum of the density on a bond between two like atoms of a non-metal or metalloid to those atoms.", "Electrons between the atoms, as in an electride, count as an atom's unless the density has a maximum there."], "structure": {"cell": {"a": 4.007, "b": 4.504, "c": 10.803}, "sites": [["Ca", "1a", 0, 0, 0], ["Ca", "1b", 0, 0.5, 0.4955], ["Ca", "1c", 0.5, 0, 0.2742], ["Ca", "1d", 0.5, 0.5, 0.7749], ["Ga", "1a", 0, 0, 0.7043], ["Si", "1b", 0, 0.5, 0.2027], ["Si", "1c", 0.5, 0, 0.5648], ["Si", "1d", 0.5, 0.5, 0.0705]], "relaxed_in": "r²SCAN", "starting_structure": "a calculated one from the Materials Project"}, "values": {"mean_charges_e": {"Ca": 1.35, "Ga": -1.19, "Si": -1.4}, "charges_of_unlike_sites_e": {"Si1": -1.32, "Si2": -1.58, "Si3": -1.31}, "mean_basin_volumes_Å3": {"Ca": 15.3, "Ga": 32.9, "Si": 33.7}}, "ground_state": {"method": "r²SCAN", "program": "our DFT code", "energy_above_hull_meV_per_atom": 0, "magnetic_order": "none"}, "run_times": {"this_property": ["Our DFT code, r²SCAN single point with Bader charges (8 atoms, 432 k-points): 29 s on 4 vCPUs (AMD EPYC)."]}}